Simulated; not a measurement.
{"formula": "PbGe(BO3)2", "space_group": "R-3", "property": "Bader charges", "method": {"name": "r²SCAN, with Bader's analysis of the density", "program": "our DFT code", "known_error": "In our tests on over 100 crystals, our DFT code's and VASP's mean charges of an element differed by 0.01 e in the median, and by about 0.3 e at most, in perchlorates, where our DFT code's match a calculation with all the electrons."}, "notes": ["A Bader charge is not an oxidation state: in a salt it's usually smaller, and in an alloy it also counts how the atoms share the space.", "Our own script averages the atoms' charges, and gives any maximum of the density on a bond between two like atoms of a non-metal or metalloid to those atoms.", "The values leave out spin–orbit coupling.", "The remaining notes are on the crystal's structure and ground state.", "The gap in r²SCAN is typically 20 to 30% too narrow, by our tests.", "With spin–orbit coupling a gap in r²SCAN is usually too narrow, so it needn't be nearer the real one than the gap without."], "values": {"mean_charges_e": {"Pb": 1.53, "Ge": 2.64, "B": 2.42, "O": -1.5}, "mean_basin_volumes_Å3": {"Pb": 20.8, "Ge": 5.9, "B": 1.6, "O": 13.4}}, "structure": {"cell": {"a": 4.8, "c": 16.592}, "sites": [["Pb", "3a", 0, 0, 0], ["Ge", "3b", 0, 0, 0.5], ["B", "6c", 0, 0, 0.2284], ["O", "18f", 0.0202, 0.4186, 0.8997]], "relaxed_in": "r²SCAN", "starting_structure": "a calculated one, made by putting other elements into a structure from the Materials Project or the Crystallography Open Database and relaxing it with the learned potential PET-OMat"}, "ground_state": {"method": "r²SCAN", "program": "our DFT code", "energy_above_hull_meV_per_atom": 26, "magnetic_order": "none"}, "run_times": {"this_property": ["Our DFT code, r²SCAN single point with Bader charges (10 atoms, 432 k-points): 22 s on 4 vCPUs (Intel Xeon)."]}}